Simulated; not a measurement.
{"formula": "La2FeN3", "space_group": "C2/c", "property": "band gap", "method": {"name": "HSE06, without phonons or spin–orbit coupling", "program": "dft", "known_error": "In our tests on 44 magnetic insulators of 3d metals, HSE06 missed the measured gap, mostly an edge of absorption, by 0.7 eV on average, and was usually too wide."}, "notes": ["HSE06's band edges were sought on its k-mesh, at points where the ground state's bands lie at or near their edges, and where its own levels pointed to a narrower gap. So a place that symmetry doesn't fix is usually taken from those bands, and is only rough.", "HSE06 can open a false gap in a magnetic chalcogenide, pnictide or intermetallic compound of V, Cr, Fe, Co or Ni that is really a metal, or make a real gap far too wide: in one of our tests three times the measured one.", "Coordinates of k are in the reciprocal axes of the conventional cell.", "The remaining notes are on the crystal's structure and ground state.", "r²SCAN can choose the wrong magnetic order, or give one to a crystal that really has none."], "structure": {"cell": {"a": 5.531, "b": 10.993, "c": 12.009, "beta": 93.23}, "sites": [["La", "8f", 0.236, 0.2049, 0.3489], ["La", "8f", 0.241, 0.1047, 0.9283], ["Fe", "8f", 0.2236, 0.5002, 0.8309], ["N", "4e", 0, 0.3972, 0.25], ["N", "4e", 0, 1.0024, 0.25], ["N", "8f", 0.1851, 0.3241, 0.8693], ["N", "8f", 0.2272, 0.0988, 0.5355]], "relaxed_in": "r²SCAN", "starting_structure": "a calculated one from the Alexandria database"}, "values": {"band_gap_eV": 1.52, "gap_type": "indirect", "valence_top_at": "near k = (0.53, 0.02, 0.05)", "conduction_bottom_at": "zone-boundary point k = (0, 1, 0)", "least_direct_gap_eV": 1.66, "least_direct_gap_at": "zone-boundary point k = (0, 1, 0)"}, "ground_state": {"method": "r²SCAN", "program": "dft", "energy_above_hull_meV_per_atom": 0, "band_gap_eV": 0.68, "magnetic_order": "antiferromagnetic"}, "run_times": {"this_property": ["HSE06 single point with band energies (24 atoms, 24 k-points, bands at 4 k-points, spin-polarised): 1.9 min on 16 vCPUs (AMD EPYC)."]}}